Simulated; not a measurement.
{"formula": "CO2", "space_group": "R-3c", "property": "electric field gradients and quadrupole couplings", "method": {"name": "r²SCAN+rVV10", "program": "dft", "known_error": "In our tests on 74 crystals, 83 quadrupole couplings of various elements lay typically 10% from the measured ones, and within 25% four times in five, though small ones can be far off."}, "notes": ["The gradients are for atoms at rest. Vzz is the tensor's principal value of largest size. A coupling is the size of eQVzz/h, for the isotope's tabulated quadrupole moment Q (Stone, IAEA, INDC(NDS)-0833, 2021). A site's number counts its element's sites in the structure's order.", "The remaining notes are on the crystal's structure and ground state.", "In a crystal of molecules, the gap in r²SCAN+rVV10 was typically 35 to 45% narrower than by G₀W₀ in our tests."], "caution": "The crystal's structure or ground state is in some doubt; see the notes after the results.", "values": {"sites": {"C1": {"Vzz_1e21_V_per_m2": -3.56, "asymmetry": 0.0}, "C2": {"Vzz_1e21_V_per_m2": -3.57, "asymmetry": 0.0}, "O1": {"Vzz_1e21_V_per_m2": 7.46, "asymmetry": 0.0, "Vzz_axis": "along c (towards a neighbouring C)", "isotope": "17O", "quadrupole_coupling_size_MHz": 4.62, "highest_NQR_line_MHz": 1.39}, "O2": {"Vzz_1e21_V_per_m2": 7.38, "asymmetry": 0.03, "Vzz_axis": "towards a neighbouring C", "isotope": "17O", "quadrupole_coupling_size_MHz": 4.57, "highest_NQR_line_MHz": 1.37}}}, "structure": {"cell": {"a": 9.672, "c": 11.963}, "sites": [["C", "6b", 0, 0, 0], ["C", "18e", 0.253, 0, 0.25], ["O", "12c", 0, 0, 0.097], ["O", "36f", 0.0168, 0.4775, 0.8785]], "relaxed_in": "r²SCAN+rVV10", "starting_structure": "a calculated one from the Materials Project"}, "ground_state": {"method": "r²SCAN+rVV10", "program": "dft", "energy_above_hull_meV_per_atom": 10, "magnetic_order": "none"}, "notes_on_the_results": {"notes": ["By Löwdin's projections, O1's p orbital along the axis of Vzz holds 1.51 electrons, and the two across it 1.57 each on average; O2's p orbital along the axis of Vzz holds 1.50 electrons, and the two across it 1.57 each on average. These counts move charge from anions to cations, so they compare only between sites with like neighbours, and to about 0.03 electron. In our tests an imbalance of under 0.2 electron followed the gradient poorly.", "The remaining notes are on the crystal's structure and ground state.", "The crystal lies 10 meV per atom above another structure of this formula, a measured one (COD 9007643) in space group Pa-3."]}, "run_times": {"this_property": ["r²SCAN+rVV10 single point with electric field gradients (24 atoms, 128 k-points): 10 s on 16 vCPUs (Intel Xeon).", "r²SCAN+rVV10 single point (24 atoms, 128 k-points): 12 s on 16 vCPUs (Intel Xeon).", "Together these used 5.9 vCPU-minutes."]}}